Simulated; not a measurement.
{"formula": "Tl2SeO4", "space_group": "Pnma", "property": "the elastic constants, and the bulk, shear and Young's moduli", "method": {"name": "small strains, starting from the crystal as relaxed in rev-vdW-DF2", "program": "VASP 6.6.1", "run_in": "rev-vdW-DF2", "as_run": ["VASP strained the relaxed crystal, in rev-vdW-DF2."], "in_general": "The cell is strained slightly along each independent direction, its atoms are relaxed, and the elastic constants are read from the stresses, in the ground state's own method and magnetic order. The moduli are Hill's means for a dense polycrystal at 0 K. They say how a perfect crystal gives at first, and nothing of when it yields or breaks. Our DFT code, VASP or ABINIT gives the forces and stresses, and our own scripts fit the constants to them. Outside our DFT code they also relax the atoms, and they correct VASP's stress for its cutoff."}, "notes": ["VASP strained the relaxed crystal, in rev-vdW-DF2."], "caution": "Some of these results are doubtful; see the notes after them.", "values": {"bulk_modulus_in_GPa": null, "shear_modulus_in_GPa": null, "Young's_modulus_in_GPa": null}, "structure": {"cell": {"a": 7.976, "b": 6.007, "c": 11.03}, "sites": [["Tl", "4c", 0.01, 0.25, 0.2109], ["Tl", "4c", 0.3314, 0.25, 0.9187], ["Se", "4c", 0.2845, 0.25, 0.5741], ["O", "4c", 0.2203, 0.25, 0.4284], ["O", "4c", 0.4937, 0.25, 0.5834], ["O", "8d", 0.2063, 0.02, 0.6399]], "relaxed_in": "rev-vdW-DF2", "starting_structure": "a measured one from the Crystallography Open Database"}, "notes_on_the_results": {"notes": ["Stiffness: a strain of about 1% moves atoms by up to 0.27 Å, too far for the stresses to be taken as linear in it, so there are no reliable elastic constants. The crystal is very soft along that motion, or unstable. Atoms of the site O2 move furthest, one of them roughly along [101], under the strain ε₂ = −1%, ε₅ = +1.5% (x along a and y in the plane of a and b).", "A linear fit to the stresses all the same gives, in GPa, C₁₁ = 43.7, C₁₂ = 27.3, C₁₃ = 12.2, C₂₂ = 28.0, C₂₃ = 31.3, C₃₃ = 27.9, C₄₄ = 5.1, C₅₅ = 9.9, C₆₆ = 9.9 (atoms relaxed under strains of about 1%, x along a and y in the plane of a and b). By those the crystal would be mechanically unstable. These numbers may be far off, and don't count as results."]}, "run_times": {"this_calculation": ["The learned potential PET-OMat, finite-difference Hessian to precondition DFT's relaxation, 6 runs (28 atoms): 13 to 16 s each on 4 vCPUs (AMD EPYC), summing to 88 s.", "VASP, rev-vdW-DF2 relaxation in a fixed cell for the elastic constants, 6 runs (28 atoms, 36 k-points): from 9.6 min (3 steps) to 35 min (13 steps) on 32 vCPUs, summing to 2.2 h.", "Together these used 70 vCPU-hours."]}}